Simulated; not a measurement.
{"formula": "Ti4Ni2O", "space_group": "Fd-3m", "property": "the elastic constants, and the bulk, shear and Young's moduli", "method": {"name": "small strains, starting from the crystal as relaxed in revTPSS", "program": "VASP 6.6.1", "run_in": "revTPSS", "as_run": ["VASP strained the relaxed crystal, in revTPSS."], "in_general": "The cell is strained slightly along each independent direction, its atoms are relaxed, and the elastic constants are read from the stresses, in the ground state's own method and magnetic order. The moduli are Hill's means for a dense polycrystal at 0 K. They say how a perfect crystal gives at first, and nothing of when it yields or breaks. Our DFT code, VASP or ABINIT gives the forces and stresses, and our own scripts fit the constants to them. Outside our DFT code they also relax the atoms, and they correct VASP's stress for its cutoff."}, "notes": ["VASP strained the relaxed crystal, in revTPSS."], "values": {"bulk_modulus_in_GPa": null, "shear_modulus_in_GPa": null, "Young's_modulus_in_GPa": null}, "structure": {"origin_choice": 2, "cell": {"a": 11.218}, "sites": [["Ti", "16c", 0, 0, 0], ["Ti", "48f", 0.4417, 0.125, 0.125], ["Ni", "32e", 0.2107, 0.2107, 0.2107], ["O", "16d", 0.5, 0.5, 0.5]], "relaxed_in": "revTPSS", "starting_structure": "a measured one from the Crystallography Open Database"}, "notes_on_the_results": {"notes": ["Stiffness: no result. A strained cell's calculation didn't finish."]}, "run_times": {"this_calculation": ["VASP, check of an input that wasn't run, unfinished: 2 s on 32 vCPUs (AMD EPYC).", "VASP, revTPSS single point, with its SCF unconverged (28 atoms, 5×5×5 k-mesh, spin-polarised): 8.2 h on 32 vCPUs (AMD EPYC).", "The learned potential PET-OMat, finite-difference Hessian to precondition DFT's relaxation (28 atoms): 12 s on 4 vCPUs (AMD EPYC).", "VASP, revTPSS relaxation in a fixed cell for the elastic constants, unfinished (28 atoms, 8×8×8 k-mesh, spin-polarised): 5.0 h on 32 vCPUs (AMD EPYC).", "Together these used 422 vCPU-hours."]}}